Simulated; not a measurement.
{"formula": "MnAu2F8", "space_group": "P-1", "property": "orbital make-up of the electronic states", "method": {"name": "r²SCAN+U+rVV10 (U = 1.7 eV on Mn), with Löwdin's projections of the states", "program": "our DFT code", "known_error": "In our tests on eleven compounds of Cr to Ni, VASP's U, which acts on other orbitals than our DFT code's, gave the d states 1 to 9 points more of the valence edge, in one made the lowest empty state another band's, and moved the d states' centre up by up to 0.4 eV and the anion's p down by up to 0.6 in the five where those were compared, while another choice of orbitals often changes a share by 10 to 60% of itself."}, "notes": ["Our DFT code projects the states on free atoms' orbitals, made orthogonal by Löwdin's method, and our own script averages over energy, so counts and shares are approximate.", "A shell's centre is the mean energy of the middle 80% of its filled states, over all its element's atoms, and its marks are the means around their 10% and 90% points. Its count includes its share of the bonds, so a formally empty shell has one too.", "What a shell has below the lowest energy that is counted, as in the 2s bands of N, O and F, is left out, so its count can be short.", "Energies are from the valence-band top, and states are counted down to −12 eV. A shell may have gaps between its marks, so its centre is a mean and needn't be a level. Weight in a distant band can pull a mark far out, and the centre too.", "The U lowers the filled states of the shell that it acts on and raises the empty ones, so these figures depend on its size.", "The shares of the highest filled and the lowest empty state are means over any states that are degenerate with them. Those within 0.3 eV can differ, since a flatter band nearby can outweigh that state.", "The rest of the states lies in shells that aren't named, such as most elements' outer s, or in no orbital, as between the atoms. Most metals' empty p shells aren't projected on, so their neighbours' counts and shares take in part of that weight.", "These states are calculated without spin–orbit coupling, which would split Au 5d.", "The remaining notes are on the crystal's structure and ground state.", "A non-collinear magnetic order, of which none was calculated, may be lower.", "In our tests on five chlorides and bromides, the gap in r²SCAN with a U was up to 1.5 eV too narrow. We have tested no fluoride, whose gap may be several eV too narrow.", "r²SCAN+U+rVV10 can choose the wrong magnetic order, or give one to a crystal that really has none."], "caution": "The crystal's structure or ground state is in some doubt; see the notes after the results.", "structure": {"cell": {"a": 4.613, "b": 6.176, "c": 6.18, "alpha": 91.98, "beta": 77.57, "gamma": 64.7}, "sites": [["Mn", "1a", 0, 0, 0], ["Au", "2i", 0.4496, 0.3268, 0.6813], ["F", "2i", -0.0163, 0.7945, 0.7981], ["F", "2i", 0.2246, 0.1116, 0.729], ["F", "2i", 0.3265, 0.4519, 0.3971], ["F", "2i", 0.4201, 0.7507, 0.0311]], "relaxed_in": "r²SCAN+U+rVV10 (U = 1.7 eV on Mn)", "starting_structure": "a calculated one from the Alexandria database"}, "values": {"filled_shells": {"Mn 3d": {"electrons_per_atom": 4.8, "centre_eV": -3.62, "lower_mark_eV": -6.1, "upper_mark_eV": -0.9}, "Au 5d": {"electrons_per_atom": 8.9, "centre_eV": -3.15, "lower_mark_eV": -6.7, "upper_mark_eV": -1.4}, "F 2p": {"electrons_per_atom": 5.6, "centre_eV": -4.21, "lower_mark_eV": -6.7, "upper_mark_eV": -1.8}}, "shares_within_0.3_eV_of_the_valence_band_top_percent": {"Au 5d": 54, "F 2p": 40, "Mn 3d": 1, "the rest": 4}, "shares_within_0.3_eV_of_the_conduction_band_bottom_percent": {"Au 5d": 53, "F 2p": 40, "Mn 3d": 3, "the rest": 4}, "shares_of_the_highest_filled_state_percent": {"Au 5d": 54, "F 2p": 41, "the rest": 4}, "shares_of_the_lowest_empty_state_percent": {"Au 5d": 55, "F 2p": 33, "Mn 3d": 6, "the rest": 6}}, "ground_state": {"method": "r²SCAN+U+rVV10", "program": "our DFT code", "energy_above_hull_meV_per_atom": 78, "magnetic_order": "antiferromagnetic"}, "notes_on_the_results": {"notes": ["The remaining notes are on the crystal's structure and ground state.", "Another structure of this formula, one built by analogy with a form of NiAu₂F₈, in space group P2_1/c, lies 58 meV per atom below the crystal.", "The electrons with a U may settle in several states, and this is the lowest that a search found in this cell."]}, "run_times": {"this_property": ["Our DFT code, r²SCAN+U+rVV10 single point with density of states (22 atoms, 112 k-points, 672-point k-mesh for the density of states, spin-polarised): 5.5 min on 16 vCPUs (AMD EPYC)."]}}